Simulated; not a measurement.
{"material": "amorphous Ta₂Ti₂O₉ on 4H-SiC", "family": "amorphous insulators on GaN and silicon carbide", "design": {"channel": "4H-SiC", "host": "Ti", "guest": "Ta", "share": 0.5, "nitrogen": 0}, "what": "one periodic stack of amorphous Ta₂Ti₂O₉ and 4H-SiC(0001), with two interfaces", "formula": "Ta14Ti14C120H24O75Si120", "method": "Quenched from the melt with the learned potential PET-MAD, and partly relaxed in r²SCAN with the channel's inner planes held. The barriers use this stack's line-up, HSE06 edges for the channel, and dielectric-dependent PBE0 edges for the vibrating glass. The channel is two mirrored halves, whose backs are capped with hydrogen and face each other across a gap.", "check_against_measurements": {"summary": "Barriers for holes were compared with 18 photoemission values from three groups, mostly of simple oxides on GaN. A change of insulator within one group's values was 0.63 eV off, against 1.03 eV for predicting no change, but among the metal oxides alone it was hardly better than predicting no change. Barriers for electrons failed the same check (1.6 eV off, no better than no change), and oxynitrides, the interface's own dipole and the other properties are unchecked.", "properties": {"barrier for holes": {"bar": "missed, with an error in a change of 0.63 eV, where 0.5 was allowed and predicting no change gives 1.03", "least_change_taken_as_resolved": "0.65 eV"}}, "failed": {"barrier for electrons": "an error in a change of 1.63 eV, against a bar of 0.50 and 1.60 for predicting no change"}}, "known_limit": "Against 12 measured cases on GaN and SiC, ten of this method's conduction edges were within about 0.8 eV, as often high as low. MgO's was about 3 eV too low, and that of an oxide of Al and Ti 1.5 eV too high. So a change in the barrier for electrons between insulators was no better than predicting none.", "caveats": ["By our own rule, a cell is partly crystallised if its cations' strongest Bragg peak is over half a perfect crystal's. Glassy ones have 0.15 to 0.4 of it, and some lie between.", "The hybrid's gaps of these glasses can miss those of real films by about 2 eV either way. Silica's is 9.9 eV against a measured 8.9 (Afanas'ev and Stesmans, 2000), and MgO's barriers on GaN are 2.3 eV for holes and 0.1 for electrons, against a measured 1.2 and 2.8 (Supardan and colleagues, 2019)."], "quench_ps": 13.8, "partly_crystallised": false, "strongest_bragg_peak_of_the_cations": 0.374, "barriers_ev": {"electrons": 0.089, "holes": 1.926}, "r2scan_gap_at_one_k_point_ev": 2.298, "largest_force_left_ev_angstrom": 0.702, "structure_from_learned_potential": {"lattice_angstrom": [[9.228, 5.328, 0.0], [-9.228, 5.328, 0.0], [0.0, 0.0, 45.44]], "sites_fractional": [["Si", 0.0015, 0.5013, 0.6037], ["Si", 0.1679, 0.8378, 0.604], ["Si", 0.0026, 0.0028, 0.6039], ["Si", 0.168, 0.3368, 0.6024], ["Si", 0.3378, 0.6706, 0.6009], ["Si", 0.3326, 0.1668, 0.6036], ["Si", 0.5018, 0.5043, 0.603], ["Si", 0.669, 0.8364, 0.6025], ["Si", 0.5011, 0.0025, 0.6035], ["Si", 0.6665, 0.3375, 0.6047], ["Si", 0.8316, 0.6697, 0.6028], ["Si", 0.8347, 0.1693, 0.6028], ["C", 0.1675, 0.6698, 0.5898], ["C", 0.3348, 0.0017, 0.5895], ["C", 0.1675, 0.1692, 0.5895], ["C", 0.3353, 0.502, 0.5885], ["C", 0.5027, 0.8374, 0.5887], ["C", 0.4999, 0.3348, 0.5902], ["C", 0.6667, 0.6696, 0.5886], ["C", 0.8367, 0.0028, 0.5893], ["C", 0.6673, 0.1713, 0.59], ["C", 0.8343, 0.502, 0.5903], ["C", 0.0001, 0.8351, 0.5898], ["C", 0.0004, 0.3354, 0.5891], ["Si", 0.1664, 0.6674, 0.5479], ["Si", 0.3336, 0.0002, 0.548], ["Si", 0.1666, 0.167, 0.5479], ["Si", 0.3339, 0.5001, 0.5474], ["Si", 0.5005, 0.8342, 0.5474], ["Si", 0.4999, 0.3332, 0.5482], ["Si", 0.6666, 0.6673, 0.5475], ["Si", 0.8343, 0.0004, 0.5478], ["Si", 0.6665, 0.1678, 0.5481], ["Si", 0.8334, 0.4999, 0.5482], ["Si", 0.9999, 0.8337, 0.548], ["Si", 0.9997, 0.3335, 0.5477], ["C", 0.1667, 0.5, 0.5339], ["C", 0.3333, 0.8333, 0.5339], ["C", 0.1667, 1.0, 0.5339], ["C", 0.3333, 0.3333, 0.5339], ["C", 0.5, 0.6667, 0.5339], ["C", 0.5, 0.1667, 0.5339], ["C", 0.6667, 0.5, 0.5339], ["C", 0.8333, 0.8333, 0.5339], ["C", 0.6667, 1.0, 0.5339], ["C", 0.8333, 0.3333, 0.5339], ["C", 0.0, 0.6667, 0.5339], ["C", 0.0, 0.1667, 0.5339], ["Si", 0.1667, 0.5, 0.4923], ["Si", 0.3333, 0.8333, 0.4923], ["Si", 0.1667, 1.0, 0.4923], ["Si", 0.3333, 0.3333, 0.4923], ["Si", 0.5, 0.6667, 0.4923], ["Si", 0.5, 0.1667, 0.4923], ["Si", 0.6667, 0.5, 0.4923], ["Si", 0.8333, 0.8333, 0.4923], ["Si", 0.6667, 1.0, 0.4923], ["Si", 0.8333, 0.3333, 0.4923], ["Si", 0.0, 0.6667, 0.4923], ["Si", 0.0, 0.1667, 0.4923], ["C", 0.1667, 0.6667, 0.4784], ["C", 0.3333, 0.0, 0.4784], ["C", 0.1667, 0.1667, 0.4784], ["C", 0.3333, 0.5, 0.4784], ["C", 0.5, 0.8333, 0.4784], ["C", 0.5, 0.3333, 0.4784], ["C", 0.6667, 0.6667, 0.4784], ["C", 0.8333, 0.0, 0.4784], ["C", 0.6667, 0.1667, 0.4784], ["C", 0.8333, 0.5, 0.4784], ["C", 0.0, 0.8333, 0.4784], ["C", 0.0, 0.3333, 0.4784], ["Si", 0.1667, 0.6667, 0.4368], ["Si", 0.3333, 0.0, 0.4368], ["Si", 0.1667, 0.1667, 0.4368], ["Si", 0.3333, 0.5, 0.4368], ["Si", 0.5, 0.8333, 0.4368], ["Si", 0.5, 0.3333, 0.4368], ["Si", 0.6667, 0.6667, 0.4368], ["Si", 0.8333, 0.0, 0.4368], ["Si", 0.6667, 0.1667, 0.4368], ["Si", 0.8333, 0.5, 0.4368], ["Si", 0.0, 0.8333, 0.4368], ["Si", 0.0, 0.3333, 0.4368], ["C", 1.0, 0.5, 0.4231], ["C", 0.1667, 0.8333, 0.4231], ["C", 0.0, 0.0, 0.4231], ["C", 0.1667, 0.3333, 0.4231], ["C", 0.3333, 0.6667, 0.4231], ["C", 0.3333, 0.1667, 0.4231], ["C", 0.5, 0.5, 0.4231], ["C", 0.6667, 0.8333, 0.4231], ["C", 0.5, 1.0, 0.4231], ["C", 0.6667, 0.3333, 0.4231], ["C", 0.8333, 0.6667, 0.4231], ["C", 0.8333, 0.1667, 0.4231], ["Si", 1.0, 0.5, 0.3814], ["Si", 0.1667, 0.8333, 0.3814], ["Si", 0.0, 0.0, 0.3814], ["Si", 0.1667, 0.3333, 0.3814], ["Si", 0.3333, 0.6667, 0.3814], ["Si", 0.3333, 0.1667, 0.3814], ["Si", 0.5, 0.5, 0.3814], ["Si", 0.6667, 0.8333, 0.3814], ["Si", 0.5, 1.0, 0.3814], ["Si", 0.6667, 0.3333, 0.3814], ["Si", 0.8333, 0.6667, 0.3814], ["Si", 0.8333, 0.1667, 0.3814], ["C", 0.1667, 0.6667, 0.3676], ["C", 0.3333, 0.0, 0.3676], ["C", 0.1667, 0.1667, 0.3676], ["C", 0.3333, 0.5, 0.3676], ["C", 0.5, 0.8333, 0.3676], ["C", 0.5, 0.3333, 0.3676], ["C", 0.6667, 0.6667, 0.3676], ["C", 0.8333, 0.0, 0.3676], ["C", 0.6667, 0.1667, 0.3676], ["C", 0.8333, 0.5, 0.3676], ["C", 0.0, 0.8333, 0.3676], ["C", 0.0, 0.3333, 0.3676], ["H", 0.1667, 0.6667, 0.344], ["H", 0.3333, 0.0, 0.344], ["H", 0.1667, 0.1667, 0.344], ["H", 0.3333, 0.5, 0.344], ["H", 0.5, 0.8333, 0.344], ["H", 0.5, 0.3333, 0.344], ["H", 0.6667, 0.6667, 0.344], ["H", 0.8333, 0.0, 0.344], ["H", 0.6667, 0.1667, 0.344], ["H", 0.8333, 0.5, 0.344], ["H", 0.0, 0.8333, 0.344], ["H", 0.0, 0.3333, 0.344], ["Si", 0.9977, 0.5019, 0.0002], ["Si", 0.166, 0.835, 0.0003], ["Si", 0.0025, 0.0063, 0.9998], ["Si", 0.1646, 0.3354, 0.0018], ["Si", 0.3345, 0.6653, 0.999], ["Si", 0.3295, 0.1708, 0.9991], ["Si", 0.5003, 0.504, 0.0003], ["Si", 0.6708, 0.843, 0.9981], ["Si", 0.4972, 0.004, 0.9996], ["Si", 0.6668, 0.3332, 0.9998], ["Si", 0.8326, 0.6669, 0.0002], ["Si", 0.8346, 0.1691, 0.0021], ["C", 0.1681, 0.6684, 0.0132], ["C", 0.3307, 0.0034, 0.0132], ["C", 0.1667, 0.1693, 0.0149], ["C", 0.3337, 0.5016, 0.0146], ["C", 0.4999, 0.8364, 0.0123], ["C", 0.4997, 0.335, 0.0128], ["C", 0.6676, 0.6724, 0.0128], ["C", 0.8354, 0.0022, 0.0145], ["C", 0.665, 0.1671, 0.0143], ["C", 0.8309, 0.4999, 0.0142], ["C", 0.9997, 0.836, 0.0134], ["C", 0.9993, 0.3377, 0.0147], ["Si", 0.1672, 0.6669, 0.0551], ["Si", 0.3327, 0.0007, 0.0551], ["Si", 0.1668, 0.1668, 0.0557], ["Si", 0.3335, 0.5004, 0.0556], ["Si", 0.5002, 0.8339, 0.0546], ["Si", 0.4997, 0.3335, 0.0549], ["Si", 0.667, 0.6682, 0.0549], ["Si", 0.8336, 0.9998, 0.0555], ["Si", 0.6661, 0.1666, 0.0555], ["Si", 0.8327, 0.4996, 0.0554], ["Si", 1.0, 0.834, 0.0551], ["Si", 0.9999, 0.3344, 0.0558], ["C", 0.1667, 0.5, 0.0691], ["C", 0.3333, 0.8333, 0.0691], ["C", 0.1667, 1.0, 0.0691], ["C", 0.3333, 0.3333, 0.0691], ["C", 0.5, 0.6667, 0.0691], ["C", 0.5, 0.1667, 0.0691], ["C", 0.6667, 0.5, 0.0691], ["C", 0.8333, 0.8333, 0.0691], ["C", 0.6667, 1.0, 0.0691], ["C", 0.8333, 0.3333, 0.0691], ["C", 0.0, 0.6667, 0.0691], ["C", 0.0, 0.1667, 0.0691], ["Si", 0.1667, 0.5, 0.1108], ["Si", 0.3333, 0.8333, 0.1108], ["Si", 0.1667, 1.0, 0.1108], ["Si", 0.3333, 0.3333, 0.1108], ["Si", 0.5, 0.6667, 0.1108], ["Si", 0.5, 0.1667, 0.1108], ["Si", 0.6667, 0.5, 0.1108], ["Si", 0.8333, 0.8333, 0.1108], ["Si", 0.6667, 1.0, 0.1108], ["Si", 0.8333, 0.3333, 0.1108], ["Si", 0.0, 0.6667, 0.1108], ["Si", 0.0, 0.1667, 0.1108], ["C", 0.1667, 0.6667, 0.1247], ["C", 0.3333, 0.0, 0.1247], ["C", 0.1667, 0.1667, 0.1247], ["C", 0.3333, 0.5, 0.1247], ["C", 0.5, 0.8333, 0.1247], ["C", 0.5, 0.3333, 0.1247], ["C", 0.6667, 0.6667, 0.1247], ["C", 0.8333, 0.0, 0.1247], ["C", 0.6667, 0.1667, 0.1247], ["C", 0.8333, 0.5, 0.1247], ["C", 0.0, 0.8333, 0.1247], ["C", 0.0, 0.3333, 0.1247], ["Si", 0.1667, 0.6667, 0.1662], ["Si", 0.3333, 0.0, 0.1662], ["Si", 0.1667, 0.1667, 0.1662], ["Si", 0.3333, 0.5, 0.1662], ["Si", 0.5, 0.8333, 0.1662], ["Si", 0.5, 0.3333, 0.1662], ["Si", 0.6667, 0.6667, 0.1662], ["Si", 0.8333, 0.0, 0.1662], ["Si", 0.6667, 0.1667, 0.1662], ["Si", 0.8333, 0.5, 0.1662], ["Si", 0.0, 0.8333, 0.1662], ["Si", 0.0, 0.3333, 0.1662], ["C", 1.0, 0.5, 0.18], ["C", 0.1667, 0.8333, 0.18], ["C", 0.0, 0.0, 0.18], ["C", 0.1667, 0.3333, 0.18], ["C", 0.3333, 0.6667, 0.18], ["C", 0.3333, 0.1667, 0.18], ["C", 0.5, 0.5, 0.18], ["C", 0.6667, 0.8333, 0.18], ["C", 0.5, 1.0, 0.18], ["C", 0.6667, 0.3333, 0.18], ["C", 0.8333, 0.6667, 0.18], ["C", 0.8333, 0.1667, 0.18], ["Si", 1.0, 0.5, 0.2216], ["Si", 0.1667, 0.8333, 0.2216], ["Si", 0.0, 0.0, 0.2216], ["Si", 0.1667, 0.3333, 0.2216], ["Si", 0.3333, 0.6667, 0.2216], ["Si", 0.3333, 0.1667, 0.2216], ["Si", 0.5, 0.5, 0.2216], ["Si", 0.6667, 0.8333, 0.2216], ["Si", 0.5, 1.0, 0.2216], ["Si", 0.6667, 0.3333, 0.2216], ["Si", 0.8333, 0.6667, 0.2216], ["Si", 0.8333, 0.1667, 0.2216], ["C", 0.1667, 0.6667, 0.2355], ["C", 0.3333, 0.0, 0.2355], ["C", 0.1667, 0.1667, 0.2355], ["C", 0.3333, 0.5, 0.2355], ["C", 0.5, 0.8333, 0.2355], ["C", 0.5, 0.3333, 0.2355], ["C", 0.6667, 0.6667, 0.2355], ["C", 0.8333, 0.0, 0.2355], ["C", 0.6667, 0.1667, 0.2355], ["C", 0.8333, 0.5, 0.2355], ["C", 0.0, 0.8333, 0.2355], ["C", 0.0, 0.3333, 0.2355], ["H", 0.1667, 0.6667, 0.2591], ["H", 0.3333, 0.0, 0.2591], ["H", 0.1667, 0.1667, 0.2591], ["H", 0.3333, 0.5, 0.2591], ["H", 0.5, 0.8333, 0.2591], ["H", 0.5, 0.3333, 0.2591], ["H", 0.6667, 0.6667, 0.2591], ["H", 0.8333, 0.0, 0.2591], ["H", 0.6667, 0.1667, 0.2591], ["H", 0.8333, 0.5, 0.2591], ["H", 0.0, 0.8333, 0.2591], ["H", 0.0, 0.3333, 0.2591], ["Ti", 0.6722, 0.0028, 0.6569], ["O", 0.0942, 0.6215, 0.9101], ["O", 0.6646, 0.3583, 0.6416], ["O", 0.1695, 0.8579, 0.6399], ["O", 0.2897, 0.7575, 0.8549], ["O", 0.1488, 0.0867, 0.9033], ["O", 0.5177, 0.5135, 0.6388], ["Ti", 0.1248, 0.6058, 0.8719], ["O", 0.7135, 0.9809, 0.7523], ["O", 0.7046, 0.0258, 0.6954], ["O", 0.5554, 0.0136, 0.8681], ["O", 0.1018, 0.8635, 0.6995], ["O", 0.8571, 0.3175, 0.7663], ["O", 0.2513, 0.4653, 0.6935], ["Ta", 0.9955, 0.957, 0.7833], ["O", 0.9551, 0.1106, 0.7887], ["Ta", 0.1893, 0.5227, 0.6599], ["O", 0.6849, 0.3108, 0.8525], ["O", 0.9211, 0.8762, 0.8622], ["O", 0.1211, 0.1786, 0.8507], ["Ta", 0.4216, 0.5753, 0.9334], ["O", 0.9928, 0.5171, 0.9644], ["O", 0.5322, 0.4827, 0.6967], ["Ti", 0.9379, 0.5142, 0.7701], ["O", 0.1589, 0.3288, 0.9664], ["O", 0.4104, 0.7291, 0.9084], ["Ti", 0.8017, 0.1312, 0.7772], ["O", 0.7883, 0.9108, 0.9032], ["O", 0.0181, 0.03, 0.9638], ["Ti", 0.9186, 0.715, 0.8297], ["O", 0.0434, 0.6665, 0.7401], ["Ti", 0.9182, 0.7554, 0.7142], ["O", 0.5743, 0.7487, 0.8526], ["Ti", 0.7897, 0.037, 0.9368], ["O", 0.5818, 0.5184, 0.7945], ["O", 0.7996, 0.8109, 0.8056], ["Ti", 0.5703, 0.1707, 0.9374], ["O", 0.3164, 0.6813, 0.7415], ["Ta", 0.3045, 0.5577, 0.7787], ["O", 0.4347, 0.3984, 0.8598], ["O", 0.865, 0.1435, 0.8639], ["O", 0.8913, 0.584, 0.8019], ["O", 0.515, 0.0026, 0.6395], ["O", 0.7424, 0.5207, 0.8991], ["Ta", 0.7773, 0.7251, 0.8908], ["O", 0.3419, 0.6483, 0.9633], ["O", 0.4861, 0.0217, 0.9639], ["O", 0.3137, 0.1772, 0.9626], ["O", 0.941, 0.7689, 0.9135], ["O", 0.6724, 0.8503, 0.6384], ["Ta", 0.5933, 0.3844, 0.8762], ["O", 0.9786, 0.1628, 0.9186], ["O", 0.3643, 0.4648, 0.75], ["Ti", 0.2527, 0.3667, 0.8473], ["O", 0.5136, 0.7509, 0.6968], ["O", 0.3516, 0.9676, 0.7302], ["O", 0.3394, 0.6622, 0.6373], ["O", 0.6616, 0.3178, 0.9635], ["Ti", 0.7154, 0.1536, 0.8491], ["Ta", 0.5903, 0.4947, 0.754], ["Ta", 0.6682, 0.5127, 0.6636], ["O", 0.1718, 0.3585, 0.6381], ["O", 0.1683, 0.4623, 0.8642], ["O", 0.8455, 0.6601, 0.9647], ["O", 0.1541, 0.8226, 0.9634], ["O", 0.0687, 0.8842, 0.8119], ["O", 0.1945, 0.6769, 0.6851], ["Ta", 0.1665, 0.1927, 0.9386], ["O", 0.9912, 0.6384, 0.8555], ["Ta", 0.4669, 0.8146, 0.872], ["Ta", 0.3118, 0.1206, 0.7322], ["O", 0.267, 0.4175, 0.8089], ["O", 0.8103, 0.6611, 0.6386], ["Ti", 0.4311, 0.5703, 0.7111], ["O", 0.3161, 0.1483, 0.6395], ["O", 0.4988, 0.5144, 0.9645], ["O", 0.9222, 0.8324, 0.7526], ["O", 0.8185, 0.5871, 0.6924], ["Ta", 0.2209, 0.7625, 0.721], ["Ta", 0.982, 0.0626, 0.8803], ["O", 0.1219, 0.545, 0.7831], ["O", 0.8371, 0.1656, 0.9667], ["Ti", 0.1668, 0.005, 0.6613], ["O", 0.6808, 0.108, 0.9201], ["O", 0.1759, 0.0792, 0.762], ["O", 0.4784, 0.2858, 0.7447], ["O", 0.721, 0.62, 0.8498], ["O", 0.0218, 0.0058, 0.6403], ["O", 0.8326, 0.8544, 0.701], ["O", 0.6983, 0.1047, 0.811], ["O", 0.6843, 0.8708, 0.9623], ["O", 0.5904, 0.6354, 0.9101], ["Ti", 0.6862, 0.8725, 0.7181], ["Ti", 0.6228, 0.6819, 0.817], ["O", 0.5093, 0.2405, 0.9048], ["O", 0.8232, 0.158, 0.6387], ["O", 0.2977, 0.3909, 0.9189], ["O", 0.7701, 0.5174, 0.7501], ["O", 0.6164, 0.6736, 0.7393], ["Ta", 0.0062, 0.6755, 0.9412], ["O", 0.0171, 0.4984, 0.6399], ["O", 0.2536, 0.1423, 0.6959], ["O", 0.4713, 0.6994, 0.7977]]}, "structure_after_r2scan": {"lattice_angstrom": [[9.228, 5.328, 0.0], [-9.228, 5.328, 0.0], [0.0, 0.0, 45.44]], "sites_fractional": [["Si", 0.0029, 0.5003, 0.604], ["Si", 0.1682, 0.8374, 0.6037], ["Si", 0.0023, 0.0028, 0.6029], ["Si", 0.1682, 0.3355, 0.6022], ["Si", 0.3369, 0.6685, 0.6017], ["Si", 0.3347, 0.1692, 0.6018], ["Si", 0.5032, 0.504, 0.6022], ["Si", 0.6687, 0.8358, 0.6025], ["Si", 0.501, 0.0017, 0.6027], ["Si", 0.6674, 0.3349, 0.6032], ["Si", 0.8318, 0.6677, 0.6031], ["Si", 0.8349, 0.1686, 0.6025], ["C", 0.1683, 0.6696, 0.5902], ["C", 0.335, 0.0016, 0.5892], ["C", 0.1679, 0.1691, 0.5888], ["C", 0.3356, 0.5016, 0.5886], ["C", 0.5014, 0.8353, 0.5889], ["C", 0.5018, 0.3354, 0.5891], ["C", 0.6683, 0.6702, 0.5886], ["C", 0.836, 0.0022, 0.5892], ["C", 0.6676, 0.1692, 0.5894], ["C", 0.8358, 0.5012, 0.5902], ["C", 1.0, 0.8339, 0.5898], ["C", 0.0006, 0.3344, 0.5891], ["Si", 0.1666, 0.6673, 0.5481], ["Si", 0.3336, 0.9999, 0.5477], ["Si", 0.1666, 0.1671, 0.5475], ["Si", 0.3339, 0.5001, 0.5474], ["Si", 0.5, 0.8334, 0.5475], ["Si", 0.5002, 0.3334, 0.5476], ["Si", 0.667, 0.6676, 0.5475], ["Si", 0.8341, 0.0002, 0.5477], ["Si", 0.6667, 0.1674, 0.5478], ["Si", 0.834, 0.5, 0.5481], ["Si", 0.9997, 0.8331, 0.548], ["Si", 0.9997, 0.3333, 0.5477], ["C", 0.1667, 0.5, 0.5339], ["C", 0.3333, 0.8333, 0.5339], ["C", 0.1667, 1.0, 0.5339], ["C", 0.3333, 0.3333, 0.5339], ["C", 0.5, 0.6667, 0.5339], ["C", 0.5, 0.1667, 0.5339], ["C", 0.6667, 0.5, 0.5339], ["C", 0.8333, 0.8333, 0.5339], ["C", 0.6667, 1.0, 0.5339], ["C", 0.8333, 0.3333, 0.5339], ["C", 0.0, 0.6667, 0.5339], ["C", 0.0, 0.1667, 0.5339], ["Si", 0.1667, 0.5, 0.4923], ["Si", 0.3333, 0.8333, 0.4923], ["Si", 0.1667, 1.0, 0.4923], ["Si", 0.3333, 0.3333, 0.4923], ["Si", 0.5, 0.6667, 0.4923], ["Si", 0.5, 0.1667, 0.4923], ["Si", 0.6667, 0.5, 0.4923], ["Si", 0.8333, 0.8333, 0.4923], ["Si", 0.6667, 1.0, 0.4923], ["Si", 0.8333, 0.3333, 0.4923], ["Si", 0.0, 0.6667, 0.4923], ["Si", 0.0, 0.1667, 0.4923], ["C", 0.1667, 0.6667, 0.4784], ["C", 0.3333, 0.0, 0.4784], ["C", 0.1667, 0.1667, 0.4784], ["C", 0.3333, 0.5, 0.4784], ["C", 0.5, 0.8333, 0.4784], ["C", 0.5, 0.3333, 0.4784], ["C", 0.6667, 0.6667, 0.4784], ["C", 0.8333, 0.0, 0.4784], ["C", 0.6667, 0.1667, 0.4784], ["C", 0.8333, 0.5, 0.4784], ["C", 0.0, 0.8333, 0.4784], ["C", 0.0, 0.3333, 0.4784], ["Si", 0.1667, 0.6667, 0.4368], ["Si", 0.3333, 0.0, 0.4368], ["Si", 0.1667, 0.1667, 0.4368], ["Si", 0.3333, 0.5, 0.4368], ["Si", 0.5, 0.8333, 0.4368], ["Si", 0.5, 0.3333, 0.4368], ["Si", 0.6667, 0.6667, 0.4368], ["Si", 0.8333, 0.0, 0.4368], ["Si", 0.6667, 0.1667, 0.4368], ["Si", 0.8333, 0.5, 0.4368], ["Si", 0.0, 0.8333, 0.4368], ["Si", 0.0, 0.3333, 0.4368], ["C", 1.0, 0.5, 0.4231], ["C", 0.1667, 0.8333, 0.4231], ["C", 0.0, 0.0, 0.4231], ["C", 0.1667, 0.3333, 0.4231], ["C", 0.3333, 0.6667, 0.4231], ["C", 0.3333, 0.1667, 0.4231], ["C", 0.5, 0.5, 0.4231], ["C", 0.6667, 0.8333, 0.4231], ["C", 0.5, 1.0, 0.4231], ["C", 0.6667, 0.3333, 0.4231], ["C", 0.8333, 0.6667, 0.4231], ["C", 0.8333, 0.1667, 0.4231], ["Si", 1.0, 0.5, 0.3814], ["Si", 0.1667, 0.8333, 0.3814], ["Si", 0.0, 0.0, 0.3814], ["Si", 0.1667, 0.3333, 0.3814], ["Si", 0.3333, 0.6667, 0.3814], ["Si", 0.3333, 0.1667, 0.3814], ["Si", 0.5, 0.5, 0.3814], ["Si", 0.6667, 0.8333, 0.3814], ["Si", 0.5, 1.0, 0.3814], ["Si", 0.6667, 0.3333, 0.3814], ["Si", 0.8333, 0.6667, 0.3814], ["Si", 0.8333, 0.1667, 0.3814], ["C", 0.1667, 0.6667, 0.3676], ["C", 0.3333, 0.0, 0.3676], ["C", 0.1667, 0.1667, 0.3676], ["C", 0.3333, 0.5, 0.3676], ["C", 0.5, 0.8333, 0.3676], ["C", 0.5, 0.3333, 0.3676], ["C", 0.6667, 0.6667, 0.3676], ["C", 0.8333, 0.0, 0.3676], ["C", 0.6667, 0.1667, 0.3676], ["C", 0.8333, 0.5, 0.3676], ["C", 0.0, 0.8333, 0.3676], ["C", 0.0, 0.3333, 0.3676], ["H", 0.1667, 0.6667, 0.344], ["H", 0.3333, 0.0, 0.344], ["H", 0.1667, 0.1667, 0.344], ["H", 0.3333, 0.5, 0.344], ["H", 0.5, 0.8333, 0.344], ["H", 0.5, 0.3333, 0.344], ["H", 0.6667, 0.6667, 0.344], ["H", 0.8333, 0.0, 0.344], ["H", 0.6667, 0.1667, 0.344], ["H", 0.8333, 0.5, 0.344], ["H", 0.0, 0.8333, 0.344], ["H", 0.0, 0.3333, 0.344], ["Si", 0.997, 0.4983, 0.0015], ["Si", 0.1641, 0.8306, 0.9994], ["Si", 0.0004, 0.0041, 0.0003], ["Si", 0.1688, 0.3359, 0.0002], ["Si", 0.3335, 0.6636, 0.9998], ["Si", 0.3285, 0.1658, 0.9994], ["Si", 0.5003, 0.5013, 0.0002], ["Si", 0.6707, 0.8407, 0.9988], ["Si", 0.4977, 0.0002, 0.9998], ["Si", 0.6662, 0.33, 0.9996], ["Si", 0.8323, 0.6638, 0.0005], ["Si", 0.8352, 0.1675, 0.0021], ["C", 0.1673, 0.6664, 0.0135], ["C", 0.3301, 0.999, 0.0128], ["C", 0.1666, 0.1685, 0.0143], ["C", 0.3344, 0.5002, 0.0145], ["C", 0.4995, 0.8337, 0.0126], ["C", 0.4991, 0.3323, 0.0125], ["C", 0.6673, 0.6695, 0.0126], ["C", 0.8347, 0.0008, 0.0149], ["C", 0.6653, 0.1649, 0.0142], ["C", 0.8298, 0.4968, 0.0146], ["C", 0.9996, 0.8343, 0.0131], ["C", 0.0021, 0.3351, 0.0142], ["Si", 0.1671, 0.6668, 0.0552], ["Si", 0.3322, 0.9995, 0.055], ["Si", 0.1666, 0.167, 0.0555], ["Si", 0.3334, 0.4999, 0.0556], ["Si", 0.5001, 0.8334, 0.0548], ["Si", 0.4997, 0.333, 0.0549], ["Si", 0.6668, 0.6676, 0.0549], ["Si", 0.8334, 0.9996, 0.0557], ["Si", 0.6662, 0.1662, 0.0555], ["Si", 0.8321, 0.4988, 0.0556], ["Si", 0.0, 0.8338, 0.055], ["Si", 0.0008, 0.3337, 0.0556], ["C", 0.1667, 0.5, 0.0691], ["C", 0.3333, 0.8333, 0.0691], ["C", 0.1667, 1.0, 0.0691], ["C", 0.3333, 0.3333, 0.0691], ["C", 0.5, 0.6667, 0.0691], ["C", 0.5, 0.1667, 0.0691], ["C", 0.6667, 0.5, 0.0691], ["C", 0.8333, 0.8333, 0.0691], ["C", 0.6667, 1.0, 0.0691], ["C", 0.8333, 0.3333, 0.0691], ["C", 0.0, 0.6667, 0.0691], ["C", 0.0, 0.1667, 0.0691], ["Si", 0.1667, 0.5, 0.1108], ["Si", 0.3333, 0.8333, 0.1108], ["Si", 0.1667, 1.0, 0.1108], ["Si", 0.3333, 0.3333, 0.1108], ["Si", 0.5, 0.6667, 0.1108], ["Si", 0.5, 0.1667, 0.1108], ["Si", 0.6667, 0.5, 0.1108], ["Si", 0.8333, 0.8333, 0.1108], ["Si", 0.6667, 1.0, 0.1108], ["Si", 0.8333, 0.3333, 0.1108], ["Si", 0.0, 0.6667, 0.1108], ["Si", 0.0, 0.1667, 0.1108], ["C", 0.1667, 0.6667, 0.1247], ["C", 0.3333, 0.0, 0.1247], ["C", 0.1667, 0.1667, 0.1247], ["C", 0.3333, 0.5, 0.1247], ["C", 0.5, 0.8333, 0.1247], ["C", 0.5, 0.3333, 0.1247], ["C", 0.6667, 0.6667, 0.1247], ["C", 0.8333, 0.0, 0.1247], ["C", 0.6667, 0.1667, 0.1247], ["C", 0.8333, 0.5, 0.1247], ["C", 0.0, 0.8333, 0.1247], ["C", 0.0, 0.3333, 0.1247], ["Si", 0.1667, 0.6667, 0.1662], ["Si", 0.3333, 0.0, 0.1662], ["Si", 0.1667, 0.1667, 0.1662], ["Si", 0.3333, 0.5, 0.1662], ["Si", 0.5, 0.8333, 0.1662], ["Si", 0.5, 0.3333, 0.1662], ["Si", 0.6667, 0.6667, 0.1662], ["Si", 0.8333, 0.0, 0.1662], ["Si", 0.6667, 0.1667, 0.1662], ["Si", 0.8333, 0.5, 0.1662], ["Si", 0.0, 0.8333, 0.1662], ["Si", 0.0, 0.3333, 0.1662], ["C", 1.0, 0.5, 0.18], ["C", 0.1667, 0.8333, 0.18], ["C", 0.0, 0.0, 0.18], ["C", 0.1667, 0.3333, 0.18], ["C", 0.3333, 0.6667, 0.18], ["C", 0.3333, 0.1667, 0.18], ["C", 0.5, 0.5, 0.18], ["C", 0.6667, 0.8333, 0.18], ["C", 0.5, 1.0, 0.18], ["C", 0.6667, 0.3333, 0.18], ["C", 0.8333, 0.6667, 0.18], ["C", 0.8333, 0.1667, 0.18], ["Si", 1.0, 0.5, 0.2216], ["Si", 0.1667, 0.8333, 0.2216], ["Si", 0.0, 0.0, 0.2216], ["Si", 0.1667, 0.3333, 0.2216], ["Si", 0.3333, 0.6667, 0.2216], ["Si", 0.3333, 0.1667, 0.2216], ["Si", 0.5, 0.5, 0.2216], ["Si", 0.6667, 0.8333, 0.2216], ["Si", 0.5, 1.0, 0.2216], ["Si", 0.6667, 0.3333, 0.2216], ["Si", 0.8333, 0.6667, 0.2216], ["Si", 0.8333, 0.1667, 0.2216], ["C", 0.1667, 0.6667, 0.2355], ["C", 0.3333, 0.0, 0.2355], ["C", 0.1667, 0.1667, 0.2355], ["C", 0.3333, 0.5, 0.2355], ["C", 0.5, 0.8333, 0.2355], ["C", 0.5, 0.3333, 0.2355], ["C", 0.6667, 0.6667, 0.2355], ["C", 0.8333, 0.0, 0.2355], ["C", 0.6667, 0.1667, 0.2355], ["C", 0.8333, 0.5, 0.2355], ["C", 0.0, 0.8333, 0.2355], ["C", 0.0, 0.3333, 0.2355], ["H", 0.1667, 0.6667, 0.2591], ["H", 0.3333, 0.0, 0.2591], ["H", 0.1667, 0.1667, 0.2591], ["H", 0.3333, 0.5, 0.2591], ["H", 0.5, 0.8333, 0.2591], ["H", 0.5, 0.3333, 0.2591], ["H", 0.6667, 0.6667, 0.2591], ["H", 0.8333, 0.0, 0.2591], ["H", 0.6667, 0.1667, 0.2591], ["H", 0.8333, 0.5, 0.2591], ["H", 0.0, 0.8333, 0.2591], ["H", 0.0, 0.3333, 0.2591], ["Ti", 0.6702, 0.0048, 0.6564], ["O", 0.0477, 0.5657, 0.9111], ["O", 0.6641, 0.3454, 0.6401], ["O", 0.1723, 0.8606, 0.6398], ["O", 0.3094, 0.694, 0.8523], ["O", 0.1354, 0.0397, 0.9059], ["O", 0.5201, 0.5108, 0.6378], ["Ti", 0.1408, 0.5638, 0.877], ["O", 0.6771, 0.9294, 0.7568], ["O", 0.6832, 0.0105, 0.696], ["O", 0.5384, 0.9477, 0.8757], ["O", 0.0752, 0.818, 0.7175], ["O", 0.8505, 0.2471, 0.7739], ["O", 0.2537, 0.449, 0.6933], ["Ta", 0.9662, 0.8914, 0.7891], ["O", 0.9119, 0.0322, 0.7971], ["Ta", 0.1892, 0.5136, 0.661], ["O", 0.6816, 0.2714, 0.8605], ["O", 0.8949, 0.8301, 0.8639], ["O", 0.1112, 0.1232, 0.851], ["Ta", 0.3781, 0.5334, 0.9361], ["O", 0.9882, 0.5045, 0.9657], ["O", 0.5087, 0.4305, 0.6912], ["Ti", 0.9193, 0.4453, 0.776], ["O", 0.1852, 0.3428, 0.9639], ["O", 0.3122, 0.6366, 0.9054], ["Ti", 0.7669, 0.065, 0.7859], ["O", 0.7889, 0.8879, 0.9065], ["O", 0.0078, 0.0275, 0.9641], ["Ti", 0.9139, 0.6582, 0.835], ["O", 0.0079, 0.5729, 0.744], ["Ti", 0.8722, 0.7135, 0.7212], ["O", 0.5906, 0.7053, 0.8571], ["Ti", 0.8022, 0.0323, 0.9383], ["O", 0.5598, 0.4445, 0.7988], ["O", 0.7739, 0.7413, 0.8096], ["Ti", 0.5814, 0.1587, 0.9378], ["O", 0.2931, 0.641, 0.7487], ["Ta", 0.2908, 0.5125, 0.7809], ["O", 0.4197, 0.3559, 0.8576], ["O", 0.8551, 0.0984, 0.8646], ["O", 0.8751, 0.5262, 0.8067], ["O", 0.5141, 0.0021, 0.6389], ["O", 0.6571, 0.486, 0.9063], ["Ta", 0.7401, 0.6898, 0.8921], ["O", 0.336, 0.646, 0.9638], ["O", 0.4907, 0.0107, 0.9636], ["O", 0.3071, 0.1602, 0.963], ["O", 0.9045, 0.712, 0.9114], ["O", 0.67, 0.8519, 0.6386], ["Ta", 0.5696, 0.3441, 0.8779], ["O", 0.9852, 0.1489, 0.9171], ["O", 0.3547, 0.4277, 0.751], ["Ti", 0.2303, 0.3126, 0.8462], ["O", 0.5107, 0.7095, 0.7049], ["O", 0.3296, 0.9114, 0.7362], ["O", 0.3359, 0.6574, 0.6383], ["O", 0.6619, 0.3115, 0.9633], ["Ti", 0.693, 0.1025, 0.857], ["Ta", 0.5672, 0.4097, 0.7587], ["Ta", 0.6628, 0.4953, 0.6621], ["O", 0.1714, 0.3527, 0.6379], ["O", 0.1419, 0.4014, 0.865], ["O", 0.8422, 0.6517, 0.9649], ["O", 0.1478, 0.8104, 0.9624], ["O", 0.0534, 0.8325, 0.8166], ["O", 0.1805, 0.6501, 0.6891], ["Ta", 0.1667, 0.1696, 0.937], ["O", 0.0236, 0.6147, 0.8566], ["Ta", 0.4627, 0.7501, 0.8769], ["Ta", 0.2589, 0.0403, 0.7338], ["O", 0.2418, 0.3504, 0.808], ["O", 0.8106, 0.6531, 0.6388], ["Ti", 0.4291, 0.5175, 0.7128], ["O", 0.3236, 0.1602, 0.6379], ["O", 0.4929, 0.5054, 0.9639], ["O", 0.8888, 0.7474, 0.7611], ["O", 0.7994, 0.5652, 0.6937], ["Ta", 0.1842, 0.7073, 0.7272], ["Ta", 0.9705, 0.02, 0.8814], ["O", 0.1056, 0.488, 0.7889], ["O", 0.8425, 0.1679, 0.9666], ["Ti", 0.1756, 0.0174, 0.6576], ["O", 0.6974, 0.1048, 0.919], ["O", 0.1309, 0.0166, 0.7643], ["O", 0.4232, 0.2135, 0.7452], ["O", 0.7139, 0.5581, 0.8544], ["O", 0.021, 0.0105, 0.6391], ["O", 0.8265, 0.847, 0.7094], ["O", 0.6609, 0.0517, 0.8189], ["O", 0.689, 0.8718, 0.9632], ["O", 0.5466, 0.6523, 0.9115], ["Ti", 0.6711, 0.8676, 0.7192], ["Ti", 0.603, 0.6087, 0.821], ["O", 0.4895, 0.1966, 0.9065], ["O", 0.8225, 0.1575, 0.6386], ["O", 0.296, 0.3508, 0.9158], ["O", 0.7323, 0.4026, 0.7567], ["O", 0.6241, 0.5824, 0.7386], ["Ta", 0.9959, 0.6542, 0.9416], ["O", 0.0211, 0.4966, 0.64], ["O", 0.2221, 0.0832, 0.696], ["O", 0.4576, 0.6357, 0.8028]]}, "definitions": "The barrier for holes is the channel's valence edge less the insulator's, and that for electrons is the insulator's conduction edge less the channel's. By our own rule, the glass's valence edge passes over one filled level for every 20 anions, which in oxides usually puts it 0.2 to 0.7 eV under the highest, and with nitrogen can put it further. Its conduction edge passes over up to as many empty levels that are spread over fewer than ten atoms.", "run_times": ["r²SCAN and HSE06 on the channel's crystal (8 atoms): 8 s on 16 vCPUs (Intel Xeon).", "melt, quench and vibrations of the glass with PET-MAD, 6 runs (104 atoms): 1,567 to 2,513 s each on 4 vCPUs (AMD EPYC).", "r²SCAN relaxation of the glass in the DFT code, 6 runs (104 atoms): 155 to 322 s each on 16 vCPUs (AMD EPYC, Intel Xeon).", "levels of the glass in the DFT code, once with HSE06 and twice with dielectric-dependent PBE0, 6 runs (104 atoms): 269 to 443 s each on 16 vCPUs (AMD EPYC, Intel Xeon).", "melt and quench of the insulator on the channel with PET-MAD, 10 runs (271 atoms): 1,381 to 6,287 s each on 16 vCPUs (AMD EPYC).", "r²SCAN relaxation of the stack in the DFT code, 10 runs (367 atoms): 197 to 466 s each on 16 vCPUs (AMD EPYC, Intel Xeon)."]}